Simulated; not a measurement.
{"formula": "CsAg2Br2Cl", "space_group": "Cmcm", "property": "band gap", "method": {"name": "HSE06, without phonons or spin–orbit coupling, but for the values that name the coupling", "program": "dft", "known_error": "In our tests on 80 compounds of Cu or Ag, HSE06 missed the measured gap by 0.35 eV on average, and was usually too narrow."}, "structure": {"cell": {"a": 10.578, "b": 12.245, "c": 5.796}, "sites": [["Cs", "4c", 0, 0.2022, 0.25], ["Ag", "8e", 0.3232, 0, 0], ["Br", "8g", 0.1988, 0.8555, 0.25], ["Cl", "4c", 0, 0.607, 0.25]], "relaxed_in": "r²SCAN+rVV10", "starting_structure": "a calculated one from the Alexandria database"}, "values": {"band_gap_eV": 3.52, "gap_type": "direct", "valence_top_at": "Γ", "conduction_bottom_at": "Γ", "least_direct_gap_eV": 3.52, "band_gap_with_spin_orbit_eV": 3.44}, "ground_state": {"method": "r²SCAN+rVV10", "program": "dft", "energy_above_hull_meV_per_atom": 36, "band_gap_eV": 2.65, "magnetic_order": "none"}, "notes_on_the_results": {"notes": ["The gap with spin–orbit coupling is HSE06's, less the 0.08 eV that the coupling takes from the gap in r²SCAN on this structure."]}, "run_times": {"this_property": ["HSE06 single point with band energies (12 atoms, 36 k-points, bands at 4 k-points): 32 s on 16 vCPUs (Intel Xeon).", "r²SCAN single point, 2 runs (12 atoms): 16 s (32 k-points) and 20 s (120 k-points) on 4 vCPUs (Intel Xeon).", "r²SCAN single point with band energies, 2 runs (12 atoms, 32 k-points): 12 s (bands at 4 k-points) and 28 s (bands at 45 k-points) on 4 vCPUs (Intel Xeon).", "r²SCAN+SOC single point with band energies (12 atoms, 32 k-points, with a search for the band edges over many further k-points): 7 s on 16 vCPUs (AMD EPYC).", "Together these used 15 vCPU-minutes.", "Of these, the runs added for a study of the band edges with spin–orbit coupling (methods run: r²SCAN, r²SCAN+SOC) used 6.9 vCPU-minutes.", "A calculation may also rest on runs that weren't added for it."]}}